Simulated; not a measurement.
{"formula": "In3SnTe4", "space_group": "I4/mmm", "property": "Mössbauer parameters", "of": {"nucleus": "119Sn"}, "method": {"name": "r²SCAN+rVV10", "program": "dft", "known_error": "In our tests its isomer shifts missed 27 measured ones by 0.12 mm/s on average, and its splittings were typically a quarter off, and too large for tin(II)."}, "notes": ["The parameters are for atoms at rest. Velocities are for the γ ray of 23.87 keV. The splitting has the sign of eQVzz, for the excited level's tabulated quadrupole moment Q of −132 mb (Stone, IAEA, INDC(NDS)-0833, 2021).", "The isomer shift is against CaSnO₃ or SnO₂, from the density at the nucleus by a straight line that is fitted to the measured shifts of 27 sites. How well it ranks similar crystals hasn't been tested.", "Spin–orbit coupling is left out, which can move the gradients at and beside In, Sn and Te. In our tests it moved some heavy elements' by next to nothing, and Bi's in Bi₂Se₃ by over half."], "structure": {"cell": {"a": 6.237, "c": 12.413}, "sites": [["In", "2a", 0, 0, 0], ["In", "4d", 0, 0.5, 0.25], ["Sn", "2b", 0, 0, 0.5], ["Te", "4c", 0, 0.5, 0], ["Te", "4e", 0, 0, 0.2487]], "relaxed_in": "r²SCAN+rVV10", "starting_structure": "a calculated one from the Alexandria database"}, "values": {"sites": {"Sn": {"isomer_shift_mm_per_s": 3.35, "quadrupole_splitting_mm_per_s": 0.09, "Vzz_1e21_V_per_m2": -1.1, "asymmetry": 0, "Vzz_axis": "along c (towards a neighbouring Te)"}}}, "ground_state": {"method": "r²SCAN+rVV10", "program": "dft", "energy_above_hull_meV_per_atom": 46, "magnetic_order": "none"}, "notes_on_the_results": {"notes": ["At Sn, a coarser mesh of k-points changes the quadrupole splitting by 0.01 mm/s.", "By Löwdin's projections, Sn's valence shell holds 1.84 s and 2.00 p electrons, of which the p orbital along the axis of Vzz holds 0.67 electrons, and the two across it 0.67 each on average. These counts move charge from anions to cations, so they compare only between sites with like neighbours, and to about 0.03 electron. In our tests an imbalance of under 0.2 electron followed the gradient poorly. In a few test crystals an s electron was worth about +3.6 mm/s of shift, and a p electron −0.4."]}, "run_times": {"this_property": ["r²SCAN+rVV10 single point with electric field gradients, 2 runs (8 atoms): 9 s (800 k-points) and 24 s (2,025 k-points) on 16 vCPUs (AMD EPYC).", "r²SCAN+rVV10 single point (8 atoms, 392 k-points): 34 s on 4 vCPUs (AMD EPYC).", "Together these used 11 vCPU-minutes."]}}